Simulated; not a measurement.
{"formula": "Pt2GeBi3", "space_group": "Pm", "property": "electric field gradients and quadrupole couplings", "method": {"name": "r²SCAN+rVV10", "program": "dft", "known_error": "These runs use's own PAW data, which differ from the ground state's."}, "notes": ["Spin–orbit coupling is left out, which can move the gradients at and beside Pt and Bi. In our tests it moved some heavy elements' by next to nothing, and Bi's in Bi₂Se₃ by over half."], "caution": "Some of these results are doubtful; see the notes after them.", "values": {"sites": {"Pt1": {"Vzz_1e21_V_per_m2": -7.42, "asymmetry": 0.9}, "Pt2": {"Vzz_1e21_V_per_m2": -5.42, "asymmetry": 0.75}, "Ge": {"Vzz_1e21_V_per_m2": 8.93, "asymmetry": 0.61, "isotope": "73Ge", "quadrupole_coupling_size_MHz": 42.3, "highest_NQR_line_MHz": 6.84}, "Bi1": {"Vzz_1e21_V_per_m2": -16.5, "asymmetry": 0.86, "Vzz_axis": "at 89° to its shortest bond (to Pt)", "isotope": "209Bi", "quadrupole_coupling_size_MHz": 168, "highest_NQR_line_MHz": 26.2}, "Bi2": {"Vzz_1e21_V_per_m2": -18.4, "asymmetry": 0.42, "Vzz_axis": "towards a neighbouring Pt", "isotope": "209Bi", "quadrupole_coupling_size_MHz": 188, "highest_NQR_line_MHz": 30.8}, "Bi3": {"Vzz_1e21_V_per_m2": -16.6, "asymmetry": 0.91, "Vzz_axis": "at 15° to its shortest bond (to Pt)", "isotope": "209Bi", "quadrupole_coupling_size_MHz": 170, "highest_NQR_line_MHz": 26.3}}}, "structure": {"cell": {"a": 5.473, "b": 3.971, "c": 6.701, "beta": 92.24}, "sites": [["Pt", "1a", 0, 0, 0], ["Pt", "1b", 0.4569, 0.5, 0.4693], ["Ge", "1a", 0.2035, 0, 0.3419], ["Bi", "1a", 0.794, 0, 0.6033], ["Bi", "1b", 0.2763, 0.5, 0.8394], ["Bi", "1b", 0.704, 0.5, 0.1268]], "relaxed_in": "r²SCAN+rVV10", "starting_structure": "a calculated one, made by putting other elements into a structure from the Materials Project or the Crystallography Open Database and relaxing it with the learned potential PET-OMat"}, "ground_state": {"method": "r²SCAN+rVV10", "program": "dft", "energy_above_hull_meV_per_atom": 50, "magnetic_order": "none"}, "notes_on_the_results": {"notes": ["The gradients are for atoms at rest. Vzz is the tensor's principal value of largest size. A coupling is the size of eQVzz/h, for the isotope's tabulated quadrupole moment Q (Stone, IAEA, INDC(NDS)-0833, 2021, and for Bi arXiv:2503.19488). A site's number counts its element's sites in the structure's order.", "By Löwdin's projections in the DFT code, Bi1's p orbital along the axis of Vzz holds 1.08 electrons, and the two across it 1.05 each on average; Bi2's p orbital along the axis of Vzz holds 1.09 electrons, and the two across it 1.02 each on average; Bi3's p orbital along the axis of Vzz holds 1.08 electrons, and the two across it 1.01 each on average. These counts move charge from anions to cations, so they compare only between sites with like neighbours, and to about 0.03 electron. In our tests an imbalance of under 0.2 electron followed the gradient poorly.", "The gradient at Pt1 and Pt2 is what is left of large parts that cancel.", "At Pt1, Pt2 and Ge, a coarser mesh of k-points may change the gradient by up to a quarter, or by 0.04 × 10²¹ V/m² where it is small.", "We haven't compared a gradient at Pt1 and Pt2 with measurement, so the known error doesn't cover it.", "Where the asymmetry is near 1, Vzz's sign and axis say little."]}, "run_times": {"this_property": ["r²SCAN+rVV10 single point with electric field gradients (6 atoms, 2,640 k-points): 40 s on 16 vCPUs (Intel Xeon).", "r²SCAN+rVV10 single point with electric field gradients on a coarser k-mesh as a check (6 atoms, 1,296 k-points): 93 s on 4 vCPUs (Intel Xeon).", "r²SCAN+rVV10 single point (6 atoms, 588 k-points): 20 s on 16 vCPUs (AMD EPYC).", "Together these used 22 vCPU-minutes."]}}